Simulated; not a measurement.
{"formula": "Ag2MgZr2F14", "space_group": "C2/m", "property": "band gap and magnetic moments under pressure", "method": {"name": "r²SCAN, from cells of slightly less and more volume with the shape and atoms relaxed, at 0 K", "program": "dft", "known_error": "In our tests of r²SCAN on nine mostly stiff crystals without moments, the gap's dE/d ln V was on average 1.0 eV from the measured one and its dE/dP 7 meV per GPa, though a soft crystal's error per GPa can be many times that, and those tests say nothing of a magnet's slopes."}, "notes": ["The remaining notes are on the crystal's structure and ground state.", "r²SCAN can choose the wrong magnetic order, or give one to a crystal that really has none."], "caution": "The crystal's structure or ground state is in some doubt; see the notes after the results.", "structure": {"cell": {"a": 8.971, "b": 6.626, "c": 9.157, "beta": 91.02}, "sites": [["Ag", "4i", 0.1921, 0, 0.3872], ["Mg", "2a", 0, 0, 0], ["Zr", "4i", 0.3899, 0, 0.7965], ["F", "2b", 0, 0.5, 0], ["F", "2c", 0, 0, 0.5], ["F", "4i", 0.1892, 0, 0.8889], ["F", "4i", 0.4026, 0, 0.2863], ["F", "8j", 0.0848, 0.2019, 0.1396], ["F", "8j", 0.1855, 0.3198, 0.3779]], "relaxed_in": "r²SCAN", "starting_structure": "a guess, made by putting other elements into another crystal's structure, and relaxing or resizing it with learned potentials"}, "values": {"gap_slope_with_pressure_meV_per_GPa": null, "gap_slope_with_log_volume_eV": null, "least_direct_gap_slope_with_log_volume_eV": null, "log_moment_slope_with_log_volume": null, "hydrostatic_bulk_modulus_GPa": null}, "ground_state": {"method": "r²SCAN", "program": "dft", "energy_above_hull_meV_per_atom": 3, "band_gap_eV": 1.12, "magnetic_order": "antiferromagnetic"}, "notes_on_the_results": {"notes": ["Under pressure the structure rearranges, with atoms moving by up to 0.13 Å, so the numbers that follow may be far off, and don't count as results. With 2% less and more volume (steps of 0.02 in ln V), and the shape and atoms relaxed, in the same magnetic order, the pressure changes by +1.33 and −1.42 GPa, which is a bulk modulus of 68.8 GPa. Each 1% of volume changes a by 0.51%, b by 0.18% and c by 0.31%, and the angles too. The r²SCAN gap changes by −10 meV when squeezed and by +5 meV when stretched, so dE/d ln V is 0.39 eV and dE/dP is −5.7 meV per GPa. The least direct gap changes by 0 meV when squeezed and by +1 meV when stretched, so its dE/d ln V is 0.04 eV and its dE/dP is −0.6 meV per GPa. The integral of the spin density's size, which is 0.08 μB per atom, changes by −0.63% when squeezed and by +0.58% when stretched, so d ln m/d ln V is 0.30.", "The remaining notes are on the crystal's structure and ground state.", "Without a U, the gap in r²SCAN of a compound with moments on an open d shell can be several times too narrow."]}, "run_times": {"this_property": ["r²SCAN relaxation in a fixed cell, 11 runs (38 atoms, 72 k-points, spin-polarised): from 48 s (1 step) to 2.8 min (9 steps) on 16 vCPUs (AMD EPYC), summing to 19 min.", "r²SCAN single point with band energies, 3 runs (38 atoms, 72 k-points, spin-polarised): from 45 s to 63 s (both of those: bands at 36 k-points) on 16 vCPUs (AMD EPYC), summing to 2.6 min.", "Together these used 5.7 vCPU-hours."]}}